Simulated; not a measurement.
{"formula": "CoNi14Zn", "space_group": "Amm2", "property": "magnetic ground state among collinear orders", "method": {"name": "r²SCAN", "program": "dft", "known_error": "On metals of V to Ni other than oxides and halides in our tests, it told rightly whether a magnet has a net moment or is an antiferromagnet in 82 of 96, made strong magnets' net moments 14% too large on average, and gave moments to 13 of 22 that have no magnetic order. Its competing phases and elements may have used any of our builds. Put on one zero, their energies agreed within 0.13 meV per atom in nine of ten, but about one magnetic run in fifty ended in another state."}, "notes": ["The moments are spins alone, and a site's is that within a sphere whose radius is about 0.4 of its atom's shortest bond.", "A label such as Ni1 counts that element's sites, in the structure's order.", "Moments that are too large can reverse the polarisation's sign, as they do in iron.", "r²SCAN puts the magnetic metals Cr, Fe and Co too low in energy beside many of their compounds, so one that has been made can seem unstable, most of all where that element is among its competing phases.", "In our tests r²SCAN made most magnetic metals' net moments too large, a few by over half. A weak moment can be several times too large, and even a large one may not be real."], "caution": "Some of these results are doubtful; see the notes after them.", "structure": {"cell": {"a": 8.08, "b": 4.963, "c": 8.519}, "sites": [["Co", "2a", 0, 0, 0], ["Ni", "2b", 0.5, 0, 0.163], ["Ni", "2b", 0.5, 0, 0.6625], ["Ni", "4c", 0.2491, 0, 0.8321], ["Ni", "4c", 0.2522, 0, 0.3304], ["Ni", "4d", 0, 0.249, 0.7496], ["Ni", "4e", 0.5, 0.2492, 0.9124], ["Ni", "8f", 0.2508, 0.2491, 0.0812], ["Zn", "2a", 0, 0, 0.499]], "relaxed_in": "r²SCAN", "starting_structure": "a calculated one from the Alexandria database"}, "values": {"magnetic_order": "ferromagnetic", "kind_of_order_is_decided_in_this_method": true, "net_moment_μB_per_formula_unit": 11.43, "magnetisation_T": 0.78, "site_moments_μB": {"Co": 2.0, "Ni1": 0.8, "Ni2": 0.74, "Ni3": 0.79, "Ni4": 0.73, "Ni5": 0.68, "Ni6": 0.79, "Ni7": 0.74, "Zn": -0.04}, "spin_polarisation_at_fermi_level_percent": -71, "list_of_orders": [{"order": "parallel spins", "energy_meV_per_magnetic_atom": 0}, {"order": "spins opposed in none of the Ni3–Ni7 pairs at 2.45 Å, none of the Ni4–Ni7 pairs at 2.46 Å and all of the Co–Ni3 pairs at 2.47 Å", "energy_meV_per_magnetic_atom": 39}, {"order": "spins opposed in none of the Ni3–Ni7 pairs at 2.45 Å, all of the Ni4–Ni7 pairs at 2.46 Å and none of the Co–Ni3 pairs at 2.47 Å", "energy_meV_per_magnetic_atom": 56}, {"order": "spins opposed in all of the Ni3–Ni7 pairs at 2.45 Å, none of the Ni4–Ni7 pairs at 2.46 Å and all of the Co–Ni3 pairs at 2.47 Å (0.6 μB on Ni)", "energy_meV_per_magnetic_atom": 60}]}, "ground_state": {"method": "r²SCAN", "program": "dft", "energy_above_hull_meV_per_atom": 38}, "notes_on_the_results": {"notes": ["By their coarse meshes of k-points, the list's energies can be several meV off.", "The polarisation is averaged over about 0.1 eV, and is negative since it favours the minority spin.", "This is the lowest state found from 56 collinear starts. The list's distances and energies, per Co or Ni atom, are from rougher runs with fewer k-points, on the structure relaxed from parallel spins. With the two compared states relaxed and with the full k-points, the best other state lies 42 meV per Co or Ni atom higher. The list leaves out further states, from +62 up."]}}